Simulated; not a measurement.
{"formula": "YFe2Si2", "space_group": "I4/mmm", "property": "vacancy", "of": {"defect": "Fe vacancy", "charge": 0}, "method": {"name": "r²SCAN supercell, relaxed in a fixed cell", "program": "dft", "known_error": "In 25 pure metals the vacancy's energy was 0.3 eV from the measured one on average and up to 1.1 eV off; no alloy or metallic compound was checked, and of magnetic compounds only two oxides, whose O vacancies were 0.3 and 0.9 eV too high."}, "notes": ["It is in a ferromagnetic supercell of 60 atoms that repeats every 10.5 Å.", "In the compound the chemical potential of Fe is at most its element's, and wherever it is lower, the vacancy costs less by as much.", "The remaining notes are on the crystal's structure and ground state.", "r²SCAN can give a metal moments that are too large, or that the real one lacks, and can choose the wrong order."], "caution": "The crystal's structure or ground state is in some doubt; see the notes after the results.", "structure": {"cell": {"a": 3.863, "c": 10.454}, "sites": [["Y", "2a", 0, 0, 0], ["Fe", "4d", 0, 0.5, 0.25], ["Si", "4e", 0, 0, 0.3857]], "relaxed_in": "r²SCAN", "starting_structure": "a calculated one from the Materials Project"}, "values": {"formation_energy_with_its_atom_put_in_its_element_eV": 1.74, "the_same_with_no_atom_moved_eV": 1.85, "element_as": "ferromagnetic bcc Fe (space group Im-3m)", "change_of_net_moment_muB": -2.9}, "ground_state": {"method": "r²SCAN", "program": "dft", "energy_above_hull_meV_per_atom": 0, "magnetic_order": "ferromagnetic"}, "notes_on_the_results": {"notes": ["Relaxing moves the nearest atoms: 4 Si by 0.08 Å inwards; 4 Fe by 0.07 Å outwards.", "A learned potential (PET-OMat) gave DFT its first guess, and found no other low minimum by pushing the atoms around this vacancy.", "The remaining notes are on the crystal's structure and ground state.", "Learned potentials relaxed some other structures of this formula and put them higher, and DFT didn't calculate them, so one may still be lower."]}, "run_times": {"this_property": ["The learned potential PET-OMat, relaxations of a supercell with a vacancy (59 atoms, 1 defect position): 35 s on 16 vCPUs (AMD EPYC).", "r²SCAN relaxation in a fixed cell, 2 runs (16 k-points, spin-polarised, 4 steps): 39 s (60 atoms) and 55 s (59 atoms) on 16 vCPUs (AMD EPYC).", "r²SCAN single point, 3 runs (spin-polarised): from 34 s (59 atoms, 16 k-points) to 3.6 min (59 atoms, 180 k-points) on 16 vCPUs (AMD EPYC), summing to 4.8 min.", "r²SCAN single point (5 atoms, 192 k-points, spin-polarised): 6 s on 4 vCPUs (AMD EPYC).", "Together these used 1.9 vCPU-hours.", "Its runs, timed or not, include those on the perfect crystal, but not any shared ones behind its element's energy."]}}